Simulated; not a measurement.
{"formula": "In2CrF4", "space_group": "I4/mmm", "property": "magnetic ground state among collinear orders", "method": {"name": "r²SCAN+U (U = 1 eV on Cr)", "program": "dft", "known_error": "On oxides and halides with a U in our tests, it told rightly whether a magnet has a net moment or is an antiferromagnet in 158 of 184, missed measured ordered moments by 0.3 μB on average, and gave an order to 10 of 11 that really have none. Its competing phases and elements may have used any of our builds. Put on one zero, their energies agreed within 0.13 meV per atom in nine of ten, but about one magnetic run in fifty ended in another state."}, "notes": ["The moments are spins alone, and a site's is that within a sphere whose radius is about 0.4 of its atom's shortest bond.", "A label such as F1 counts that element's sites, in the structure's order.", "The polarisation is averaged over about 0.1 eV.", "Moments that are too large can reverse the polarisation's sign, as they do in iron."], "caution": "Some of these results are doubtful; see the notes after them.", "values": {"magnetic_order": "ferromagnetic", "kind_of_order_is_decided_in_this_method": false, "net_moment_μB_per_formula_unit": 3.88, "magnetisation_T": 0.37, "site_moments_μB": {"Cr": 3.01, "F1": 0.03}, "spin_polarisation_at_fermi_level_percent": 37, "list_of_orders": [{"order": "parallel spins", "energy_meV_per_magnetic_atom": 0}, {"order": "spins opposed in none of the Cr–Cr pairs at 4.19 Å and all at 7.54 Å", "energy_meV_per_magnetic_atom": 6.3}, {"order": "spins opposed in 1/4 of the Cr–Cr pairs at 4.19 Å and 1/4 at 7.54 Å", "energy_meV_per_magnetic_atom": 18.4}, {"order": "spins opposed in half of the Cr–Cr pairs at 4.19 Å and half at 7.54 Å", "energy_meV_per_magnetic_atom": 58}, {"order": "spins opposed in all of the Cr–Cr pairs at 4.19 Å and half at 7.54 Å", "energy_meV_per_magnetic_atom": 97}]}, "structure": {"cell": {"a": 4.195, "c": 13.849}, "sites": [["In", "4e", 0, 0, 0.3512], ["Cr", "2a", 0, 0, 0], ["F", "4c", 0, 0.5, 0], ["F", "4e", 0, 0, 0.1411]], "relaxed_in": "r²SCAN+U (U = 1 eV on Cr)", "starting_structure": "a calculated one from the Alexandria database"}, "ground_state": {"method": "r²SCAN+U", "program": "dft", "energy_above_hull_meV_per_atom": 179}, "notes_on_the_results": {"notes": ["By their coarse meshes of k-points, the list's energies can be several meV off.", "The magnetic order is undecided, since the lowest states are too close to rank with confidence. One of them has opposed spins and no net moment, and the values are for another. The pairs that F bridges at over 140° are Cr–F–Cr at 4.19 Å (180°).", "This is the lowest state found from five collinear starts. The list's distances and energies, per Cr, are from rougher runs with fewer k-points, on the structure relaxed from parallel spins. With the full k-points, and relaxed only where that promised a gain, the best other state lies 3.6 meV per Cr higher.", "The electrons with a U may settle in several states, and this is the lowest that a search found in this cell.", "It isn't a half-metal: the minority spin has a gap of 3.10 eV, but the Fermi level lies 0.26 eV above it.", "The crystal comes out as a metal with its U, which suits insulators: a U favours moments, and an order of charges or orbitals that would open a gap can be missed."]}}